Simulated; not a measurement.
{"series": "Core levels after a step on several surfaces: first Ta(NtBu)(NEt₂)₃ binds at X–H and loses NEt₂ as HNEt₂; and in this step the grafted group loses NEt₂ as HNEt₂ to another X–H", "what_changes": "the surface", "about": "These values are gathered from the members' own records, and the series may have further members that aren't given here. A pair of members is compared in the methods that have both. The methods disagree on it if two put it in opposite orders, each by more than any stated margin, and it's otherwise too close to tell if one is within that margin. Signs are counted likewise. A percentage is null where the mean size is within the margin. Agreement between methods doesn't show that they're right.", "quantities": [{"quantity": "Ta 4f7/2 binding energy from the clean face's vacuum level, in eV", "methods_and_checks": ["Plane-wave PAW DFT in VASP 6.6.1, as the difference of total energies with and without a core hole, corrected on a surface for the hole's periodic images. Each functional takes the same structure, which r²SCAN+rVV10 in our DFT code relaxed, mostly from a learned potential's proposal. Each element's binding energies are tied to one measured line, so the functionals' agreement on their size shows little, and it's their changes between members that test them. The runs have a frozen core, and on our test molecules r²SCAN's 2p shifts of Al, Si, P and S were on average 6 to 7% larger than all-electron PySCF's, by up to 0.6 eV, and some metals' were off by as large a share or more. A small shift whose initial- and final-state parts nearly cancel can be off by a larger one. A member with unlike atoms of an element gives the sort that its note names. Unless the quantity names an element, that atom can be of another element from one member to the next, as the one that binds comes first. Outside metals each face has its own zero, its vacuum level, so a change of binding energy between faces includes that of their potentials, and spectra wouldn't show it as it stands. Members can differ in their site and coverage, and their own records have the known errors."], "members": [{"member": "amorphous InGaZnO₄ with 6.9 OH per nm²", "note": "4f7/2 of Ta in C8H19N2Ta, bonded to 2 N, and to 3 O of the surface; its sort is unchecked against measurements", "r²SCAN": 28.8, "HSE06": 28.71, "PBEsol": 28.36}, {"member": "amorphous Ta₂O₅ with 4.7 OH per nm²", "note": "4f7/2 of Ta in C8H19N2Ta, bonded to 2 N, and to 2 O of the surface; its own record has a doubt; its sort is unchecked against measurements", "r²SCAN": 28.97, "HSE06": 28.88, "PBEsol": 28.56}], "agreement": {"margin": 0.1, "all methods": {"on_each_member's_sign": {"agree": 2, "disagree": 0}, "on_each_pair's_order": {"agree": 1, "disagree": 0}}, "HSE06 against r²SCAN": {"on_each_member's_sign": {"agree": 2, "disagree": 0}, "on_each_pair's_order": {"agree": 1, "disagree": 0}, "mean_difference": -0.09, "mean_absolute_difference_as_percent_of_the_mean_size": 0.3, "mean_absolute_difference_in_changes_between_members_as_percent_of_their_mean_size": 0.0}, "PBEsol against r²SCAN": {"on_each_member's_sign": {"agree": 2, "disagree": 0}, "on_each_pair's_order": {"agree": 1, "disagree": 0}, "mean_difference": -0.425, "mean_absolute_difference_as_percent_of_the_mean_size": 1.5, "mean_absolute_difference_in_changes_between_members_as_percent_of_their_mean_size": 17.6}}}, {"quantity": "N 1s binding energy from the clean face's vacuum level, in eV", "methods_and_checks": ["Plane-wave PAW DFT in VASP 6.6.1, as the difference of total energies with and without a core hole, corrected on a surface for the hole's periodic images. Each functional takes the same structure, which r²SCAN+rVV10 in our DFT code relaxed, mostly from a learned potential's proposal. Each element's binding energies are tied to one measured line, so the functionals' agreement on their size shows little, and it's their changes between members that test them. The runs have a frozen core, and on our test molecules r²SCAN's 2p shifts of Al, Si, P and S were on average 6 to 7% larger than all-electron PySCF's, by up to 0.6 eV, and some metals' were off by as large a share or more. A small shift whose initial- and final-state parts nearly cancel can be off by a larger one. A member with unlike atoms of an element gives the sort that its note names. Unless the quantity names an element, that atom can be of another element from one member to the next, as the one that binds comes first. Outside metals each face has its own zero, its vacuum level, so a change of binding energy between faces includes that of their potentials, and spectra wouldn't show it as it stands. Members can differ in their site and coverage, and their own records have the known errors."], "members": [{"member": "amorphous InGaZnO₄ with 6.9 OH per nm²", "note": "1s of N in C8H19N2Ta, bonded to C and Ta; its sort is unchecked against measurements", "r²SCAN": 400.79, "HSE06": 400.88, "PBEsol": 400.98}, {"member": "amorphous Ta₂O₅ with 4.7 OH per nm²", "note": "1s of N in C8H19N2Ta, bonded to 2 C and Ta; its own record has a doubt; its sort is unchecked against measurements", "r²SCAN": 402.41, "HSE06": 402.47, "PBEsol": 402.59}], "agreement": {"margin": 0.1, "all methods": {"on_each_member's_sign": {"agree": 2, "disagree": 0}, "on_each_pair's_order": {"agree": 1, "disagree": 0}}, "HSE06 against r²SCAN": {"on_each_member's_sign": {"agree": 2, "disagree": 0}, "on_each_pair's_order": {"agree": 1, "disagree": 0}, "mean_difference": 0.075, "mean_absolute_difference_as_percent_of_the_mean_size": 0.0, "mean_absolute_difference_in_changes_between_members_as_percent_of_their_mean_size": 1.9}, "PBEsol against r²SCAN": {"on_each_member's_sign": {"agree": 2, "disagree": 0}, "on_each_pair's_order": {"agree": 1, "disagree": 0}, "mean_difference": 0.185, "mean_absolute_difference_as_percent_of_the_mean_size": 0.0, "mean_absolute_difference_in_changes_between_members_as_percent_of_their_mean_size": 0.6}}}, {"quantity": "C 1s binding energy from the clean face's vacuum level, in eV", "methods_and_checks": ["Plane-wave PAW DFT in VASP 6.6.1, as the difference of total energies with and without a core hole, corrected on a surface for the hole's periodic images. Each functional takes the same structure, which r²SCAN+rVV10 in our DFT code relaxed, mostly from a learned potential's proposal. Each element's binding energies are tied to one measured line, so the functionals' agreement on their size shows little, and it's their changes between members that test them. The runs have a frozen core, and on our test molecules r²SCAN's 2p shifts of Al, Si, P and S were on average 6 to 7% larger than all-electron PySCF's, by up to 0.6 eV, and some metals' were off by as large a share or more. A small shift whose initial- and final-state parts nearly cancel can be off by a larger one. A member with unlike atoms of an element gives the sort that its note names. Unless the quantity names an element, that atom can be of another element from one member to the next, as the one that binds comes first. Outside metals each face has its own zero, its vacuum level, so a change of binding energy between faces includes that of their potentials, and spectra wouldn't show it as it stands. Members can differ in their site and coverage, and their own records have the known errors."], "members": [{"member": "amorphous InGaZnO₄ with 6.9 OH per nm²", "note": "1s of C in C8H19N2Ta, bonded to 2 H, N and C; its sort is unchecked against measurements", "r²SCAN": 289.84, "HSE06": 289.9, "PBEsol": 289.83}, {"member": "amorphous Ta₂O₅ with 4.7 OH per nm²", "note": "1s of C in C8H19N2Ta, bonded to 2 H, N and C; the mean of 1 at 290.01 and 1 at 290.04 in r²SCAN; its own record has a doubt; its sort is unchecked against measurements", "r²SCAN": 290.03, "HSE06": 290.07, "PBEsol": 290.02}], "agreement": {"margin": 0.1, "all methods": {"on_each_member's_sign": {"agree": 2, "disagree": 0}, "on_each_pair's_order": {"agree": 1, "disagree": 0}}, "HSE06 against r²SCAN": {"on_each_member's_sign": {"agree": 2, "disagree": 0}, "on_each_pair's_order": {"agree": 1, "disagree": 0}, "mean_difference": 0.05, "mean_absolute_difference_as_percent_of_the_mean_size": 0.0, "mean_absolute_difference_in_changes_between_members_as_percent_of_their_mean_size": 10.5}, "PBEsol against r²SCAN": {"on_each_member's_sign": {"agree": 2, "disagree": 0}, "on_each_pair's_order": {"agree": 1, "disagree": 0}, "mean_difference": -0.01, "mean_absolute_difference_as_percent_of_the_mean_size": 0.0, "mean_absolute_difference_in_changes_between_members_as_percent_of_their_mean_size": 0.0}}}, {"quantity": "shift from the substrate's own line, of a surface atom that the species has changed, in eV", "methods_and_checks": ["Plane-wave PAW DFT in VASP 6.6.1, as the difference of total energies with and without a core hole, corrected on a surface for the hole's periodic images. Each functional takes the same structure, which r²SCAN+rVV10 in our DFT code relaxed, mostly from a learned potential's proposal. Each element's binding energies are tied to one measured line, so the functionals' agreement on their size shows little, and it's their changes between members that test them. The runs have a frozen core, and on our test molecules r²SCAN's 2p shifts of Al, Si, P and S were on average 6 to 7% larger than all-electron PySCF's, by up to 0.6 eV, and some metals' were off by as large a share or more. A small shift whose initial- and final-state parts nearly cancel can be off by a larger one. A member with unlike atoms of an element gives the sort that its note names. Unless the quantity names an element, that atom can be of another element from one member to the next, as the one that binds comes first. Outside metals each face has its own zero, its vacuum level, so a change of binding energy between faces includes that of their potentials, and spectra wouldn't show it as it stands. Members can differ in their site and coverage, and their own records have the known errors."], "members": [{"member": "amorphous InGaZnO₄ with 6.9 OH per nm²", "note": "1s of surface O bonded to Ga, and to Ta of the species; its sort is unchecked against measurements", "r²SCAN": 0.11, "HSE06": 0.14, "PBEsol": 0.12}, {"member": "amorphous Ta₂O₅ with 4.7 OH per nm²", "note": "1s of surface O bonded to Ta, and to Ta of the species; the mean of 1 at -0.79 and 1 at 0.16 in r²SCAN; its own record has a doubt; its sort is unchecked against measurements", "r²SCAN": -0.32, "HSE06": -0.37, "PBEsol": -0.33}], "agreement": {"margin": 0.1, "all methods": {"on_each_member's_sign": {"agree": 2, "disagree": 0}, "on_each_pair's_order": {"agree": 1, "disagree": 0}}, "HSE06 against r²SCAN": {"on_each_member's_sign": {"agree": 2, "disagree": 0}, "on_each_pair's_order": {"agree": 1, "disagree": 0}, "mean_difference": -0.01, "mean_absolute_difference_as_percent_of_the_mean_size": 18.6, "mean_absolute_difference_in_changes_between_members_as_percent_of_their_mean_size": 18.6}, "PBEsol against r²SCAN": {"on_each_member's_sign": {"agree": 2, "disagree": 0}, "on_each_pair's_order": {"agree": 1, "disagree": 0}, "mean_difference": 0.0, "mean_absolute_difference_as_percent_of_the_mean_size": 4.7, "mean_absolute_difference_in_changes_between_members_as_percent_of_their_mean_size": 4.7}}}]}